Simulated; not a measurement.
{"step": "Mo(CH3NCH2)* → Mo* + CH3NCH2*", "face": "β-Mo₂N(001)", "about": "Part of a network of reactions for the thermal atomic layer deposition of Mo2N on itself. The slab was cut from the crystal at rev-vdW-DF2's lattice (a = 4.244, c = 7.987 Å), and is 10.3 Å thick, with its lowest 67% of atoms held and Mo and N outermost. In rev-vdW-DF2 it had the lowest surface energy of 12 endings with the film's own formula, of 8 low-index faces that aren't polar, each in its smallest cell. In rev-vdW-DF2's tests of this slab with Cl, CO and an adatom, a finer k-mesh than the energies' moved an energy of adsorption by up to 0.03 eV (1.3%), a wider cell (where the site was the same) by 0.01 eV (0.4%), and more held layers by 0.01 eV (0.6%), where the percentages are of those energies' mean size. In rev-vdW-DF2 3.5% of the bulk crystal's phonon modes are imaginary, down to 125i cm⁻¹, so it may distort, though this slab didn't. By that functional's static energies this ending would take up more N wherever the film is stable, so a lone fragment here binds to a face that would probably be partly covered. Vibrations are taken on a rigid slab, so by the reduced mass the stretch of a bond to one of its N, other than H's, can be a quarter or more too low. The film is taken to be this form of the crystal, though it may grow in another, or be amorphous.", "method": "Plane-wave PAW DFT in our DFT code. rev-vdW-DF2 made the structures and vibrations, from starts that learned potentials proposed, and r²SCAN+rVV10, optB88-vdW and RPBE are single points on those structures. optB88-vdW is close kin to rev-vdW-DF2, so their agreement shows little, and RPBE has no dispersion, so it binds large fragments too weakly. A star marks what is adsorbed. Each fragment is alone in its cell on a clean face, where a film that grows is crowded and rough. Energies are electronic, with no zero-point energy unless they say so. The slab is Mo72N36, with its lowest 72 atoms held, in a cell of 1.08 nm² by 27.5 Å, with a dipole correction. Its k-mesh is 2×2 shifted for structures and 3×3 shifted for energies, which are extrapolated from a Gaussian smearing of 0.2 eV. Each energy had a search for lower electronic states. rev-vdW-DF2's also tested for a magnet, and the other methods have spin only where it found one. Wavenumbers are with the slab held still, so by the reduced mass the stretch of a bond to one of its atoms is too low, by up to about half where that atom is much the lighter. Reactants and products are each at their lowest found, and apart, from runs that aren't among those timed here. Atoms count as bonded within 1.22 times the sum of their covalent radii plus 0.1 Å, and hollows of different stacking aren't told apart.", "search": "The learned potential PET-MAD began 18 scans and 40 guesses with the bonds half made, and refined the lowest, which it also tried at 24 other places. Another learned potential climbed from 32 copies of the lowest tops. DFT tried 4 of the lowest paths, and a lower one may exist. Moves between sites and conformers are taken to be faster than the step. One calculator jumped between all these structures, which is the likely cause of any warning on its trajectory's energy.", "known_errors": ["Against 15 barriers of small molecules on Ru, Rh, Ir and NiAl, derived from measurements (three are those of functionals that match molecular beams, one of them RPBE), the mean absolute error was 0.41 eV (46% of the mean size) in rev-vdW-DF2, 0.50 (55%) in r²SCAN+rVV10, 0.35 (39%) in optB88-vdW and 0.16 (18%) in RPBE. On average rev-vdW-DF2 put the 7 from the gas 0.56 eV (77%) too low, the 5 splittings on the surface 0.29 eV (31%) too low and the 3 recombinations 0.28 eV (22%) too high. In rev-vdW-DF2, 29 differences between them of over 0.2 eV (0.87 on average) were 58% off, and 86% had the right sign. So rev-vdW-DF2 missed our pass mark (0.2 eV and 25%, with differences under 50% off and 85% right in sign). RPBE met it. Trends between faces are barely tested. No measured case had a halogen, a precursor or a large ligand, or was on Mo or a silicide.", "In all 26 whole reactions that were checked against tabulated enthalpies (of metal halides, carbonyls and RuO₄), all four methods put the way from the gaseous precursor to the film too far uphill, by a mean 1.6 to 1.9 eV a molecule (47% to 57% of the mean size). Their spread doesn't show this error, and how it's shared among the steps is unknown.", "A random 162 steps were searched again on PET-MAD alone, about three times as hard and from another seed. In rev-vdW-DF2 its top was over 0.1 eV lower (about 14% of a typical barrier) in 24, and that much higher in 11. Only 10 of the lower ones were converged saddles that lead to the products, and those were at most 0.5 eV lower.", "As a test of the program alone, VASP made r²SCAN+rVV10 single points on the same structures for 1099 steps of smaller fragments without spin. Its barriers differed from our DFT code's by a mean 0.004 eV (0.6% of their mean size), and by at most 0.03."], "outcome": "The top is a saddle that was converged on DFT's forces, with a negative curvature along its mode. DFT relaxations from its two sides gave the structures before and after it. Those could stop at 0.05 eV/Å, so either may be a shelf and no true minimum.", "top_above_the_reactants_eV": {"rev-vdW-DF2": 0.7, "r²SCAN+rVV10": 0.86, "optB88-vdW": 0.63, "RPBE": 0.67, "range": "0.23 eV, 32% of their mean size (0.23 eV without RPBE)"}, "reaction_energy_eV": {"rev-vdW-DF2": -0.02, "r²SCAN+rVV10": 0.23, "optB88-vdW": -0.02, "RPBE": 0.14, "range": "0.25 eV, 244% of their mean size (0.25 eV without RPBE)", "signs": "too near zero to tell"}, "rates": {"about": "By transition-state theory, at kT/h over the highest in free energy of the top and the two sides, with no tunnelling, diffusion or count of equivalent paths. Where two fragments meet, a constant is per site, and is to be multiplied by both coverages. The adsorbate's atoms vibrate harmonically on a rigid slab, with imaginary modes and those under 50 cm⁻¹ raised to that, which understates the entropy of what is loosely bound.", "°C": [200, 300, 400], "forward": {"rev-vdW-DF2_zero_point_change_to_the_top_eV": -0.05, "rev-vdW-DF2_prefactor_over_the_top_at_300_°C_per_s": "2.6e+13", "log10_rate_constant_per_s": {"rev-vdW-DF2": [6.4, 7.7, 8.6], "r²SCAN+rVV10": [4.7, 6.3, 7.4], "optB88-vdW": [7.1, 8.3, 9.1], "RPBE": [6.7, 7.9, 8.8], "range": [2.4, 2.0, 1.7], "range_without_RPBE": [2.4, 2.0, 1.7]}}, "backward": {"rev-vdW-DF2_zero_point_change_to_the_top_eV": -0.01, "rev-vdW-DF2_prefactor_over_the_top_at_300_°C_per_s": "1.1e+13", "log10_rate_constant_per_s": {"rev-vdW-DF2": [5.4, 6.8, 7.7], "r²SCAN+rVV10": [6.4, 7.6, 8.4], "optB88-vdW": [6.2, 7.4, 8.3], "RPBE": [7.4, 8.5, 9.2], "range": [2.0, 1.7, 1.5], "range_without_RPBE": [1.0, 0.8, 0.7]}}}, "in_rev-vdW-DF2": {"apart": {"Mo(CH3NCH2)*": "Mo to 5 Mo and 1 N; C to 1 Mo; N to 1 Mo", "Mo*": "Mo to 5 Mo", "CH3NCH2*": "C to 2 Mo; H to 1 Mo; N to 2 Mo"}, "along_the_path": {"before": {"eV_against_the_top_on_the_structures_mesh": -0.19, "parting_Mo1–N5_Å": 2.22, "bonded": "Mo to 5 Mo; C to 1 Mo; N to 1 Mo"}, "top": {"eV_against_the_top_on_the_structures_mesh": 0.0, "parting_Mo1–N5_Å": 2.91, "bonded": "Mo to 5 Mo; C to 1 Mo; N to 1 Mo"}, "after": {"eV_against_the_top_on_the_structures_mesh": -0.02, "parting_Mo1–N5_Å": 3.28, "bonded": "Mo to 5 Mo; C to 1 Mo; N to 1 Mo"}}, "at_the_top": {"bonds_to_the_slab_Å": {"Mo1–Mo(s)": [2.42, 2.54, 2.59, 2.79, 3.41], "C2–Mo(s)": [2.24], "N5–Mo(s)": [2.01]}, "own_bonds_Å": {"C2–H3": 1.11, "C2–H4": 1.11, "C2–N5": 1.46, "N5–C6": 1.45, "C6–H7": 1.11, "C6–H8": 1.11, "C6–H9": 1.1}, "bader_charge_e": -0.69, "bader_charges_e": {"Mo1": 0.06, "C2": 0.01, "H3": -0.02, "H4": -0.01, "N5": -1.05, "C6": 0.32, "H7": -0.01, "H8": 0.0, "H9": -0.0}, "work_function_eV": {"clean": 4.15, "with_it": 3.76}, "d_band_centre_of_the_bonded_atoms_when_clean_eV": -0.33, "largest_move_of_a_slab_atom_Å": 0.18, "wavenumbers_cm-1": "53i 68 100 116 126 182 185 253 272 400 462 576 876 1022 1050 1067 1132 1169 1365 1382 1408 1427 2820 2832 2878 2895 2942", "structure_Å": "Mo1 0.00 0.00 1.31; C2 -1.90 -3.60 1.84; H3 -2.82 -3.94 2.35; H4 -1.03 -3.92 2.45; N5 -1.92 -2.15 1.69; C6 -2.59 -1.43 2.76; H7 -3.66 -1.72 2.82; H8 -2.14 -1.66 3.74; H9 -2.55 -0.34 2.59; Mo(s) -0.09 -0.04 -2.10; Mo(s) -1.66 -1.62 -0.23; Mo(s) 1.33 1.37 -0.18; Mo(s) -1.58 1.35 -0.23; Mo(s) 1.32 -1.52 -0.24; Mo(s) -1.64 -4.53 -0.19"}}, "run_times": ["a search for a fragment's poses with the learned potential PET-MAD (117 atoms): 805 s on 16 vCPUs (Intel Xeon).", "a search for a step's saddles with the learned potential PET-MAD (117 atoms): 2,409 s on 16 vCPUs (AMD EPYC).", "rev-vdW-DF2 search for a saddle and its ends in our DFT code, with the learned potential PET-MAD choosing the steps, 2 runs (117 atoms): 1,528 to 2,113 s each on 16 vCPUs (Intel Xeon).", "rev-vdW-DF2 relaxation of a slab in our DFT code (108 atoms): 56 s on 16 vCPUs (AMD EPYC).", "rev-vdW-DF2 single point on a slab in our DFT code, with a search for lower electronic states, 3 runs (108 to 117 atoms): 31 to 1,704 s each on 16 vCPUs (AMD EPYC, Intel Xeon).", "r²SCAN+rVV10 single point on a slab in our DFT code, with a search for lower electronic states, 2 runs (108 to 117 atoms): 227 to 727 s each on 16 vCPUs (AMD EPYC, Intel Xeon).", "optB88-vdW single point on a slab in our DFT code, with a search for lower electronic states, 2 runs (108 to 117 atoms): 95 to 251 s each on 16 vCPUs (Intel Xeon).", "RPBE single point on a slab in our DFT code, with a search for lower electronic states, 2 runs (108 to 117 atoms): 122 to 165 s each on 16 vCPUs (Intel Xeon).", "searches for saddles and their ends with a learned potential, and not DFT (117 atoms): 28 s on one shared H100.", "rev-vdW-DF2 force constants of an adsorbate by finite differences in our DFT code, 2 runs (117 atoms): 584 to 1,054 s each on 16 vCPUs (AMD EPYC, Intel Xeon)."]}